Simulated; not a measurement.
{"formula": "C19H17NO3", "space_group": "P-1", "property": "band gap", "method": {"name": "HSE06, without phonons or spin–orbit coupling, but for the values that name the coupling", "program": "dft", "known_error": ""}, "notes": ["Coordinates of k are in the reciprocal axes of the conventional cell."], "values": {"band_gap_eV": 2.78, "gap_type": "indirect, but nearly direct", "valence_top_at": "zone-boundary point k = (0.5, −0.5, 0)", "conduction_bottom_at": "zone-boundary point k = (0, 0.5, −0.5)", "least_direct_gap_eV": 2.8, "least_direct_gap_at": "zone-boundary point k = (0.5, −0.5, 0)", "band_gap_with_spin_orbit_eV": 2.78}, "structure": {"cell": {"a": 8.971, "b": 8.583, "c": 10.387, "alpha": 109.26, "beta": 92.33, "gamma": 102.87}, "sites": [["C", "2i", 0.0192, 0.2368, 0.0695], ["C", "2i", 0.0252, 0.6874, 0.2635], ["C", "2i", 0.0372, 0.2712, 0.8437], ["C", "2i", 0.0463, 0.7259, 0.0403], ["C", "2i", 0.0685, 0.3181, 0.6211], ["C", "2i", 0.1081, 0.1726, 0.3886], ["C", "2i", 0.1571, 0.1942, 0.0644], ["C", "2i", 0.1684, 0.6467, 0.2605], ["C", "2i", 0.1796, 0.2237, 0.8413], ["C", "2i", 0.1885, 0.6855, 0.0378], ["C", "2i", 0.2339, 0.6008, 0.3654], ["C", "2i", 0.2366, 0.186, 0.9484], ["C", "2i", 0.25, 0.1153, 0.4193], ["C", "2i", 0.2519, 0.6472, 0.1449], ["C", "2i", 0.3728, 0.5597, 0.3572], ["C", "2i", 0.397, 0.6064, 0.1422], ["C", "2i", 0.3937, 0.8482, 0.7305], ["C", "2i", 0.4568, 0.5637, 0.2453], ["C", "2i", 0.4924, 0.0804, 0.3505], ["H", "2i", 0.0405, 0.0753, 0.2954], ["H", "2i", 0.0443, 0.7568, 0.8428], ["H", "2i", 0.0837, 0.899, 0.51], ["H", "2i", 0.1458, 0.2909, 0.3677], ["H", "2i", 0.1729, 0.598, 0.4531], ["H", "2i", 0.2081, 0.1662, 0.1477], ["H", "2i", 0.2427, 0.2175, 0.7536], ["H", "2i", 0.2497, 0.6804, 0.9488], ["H", "2i", 0.29, 0.8936, 0.7247], ["H", "2i", 0.3452, 0.1501, 0.9454], ["H", "2i", 0.3606, 0.7092, 0.6898], ["H", "2i", 0.4191, 0.5236, 0.4381], ["H", "2i", 0.4406, 0.8905, 0.8387], ["H", "2i", 0.4319, 0.4664, 0.7569], ["H", "2i", 0.4591, 0.6095, 0.0553], ["H", "2i", 0.4579, 0.9413, 0.3117], ["H", "2i", 0.4642, 0.8761, 0.541], ["O", "2i", 0.1897, 0.4275, 0.6377], ["O", "2i", 0.2645, 0.0508, 0.5056], ["O", "2i", 0.3547, 0.1412, 0.3374], ["N", "2i", 0.0143, 0.1929, 0.4989]], "relaxed_in": "r²SCAN+rVV10", "starting_structure": "a measured one from the Crystallography Open Database"}, "ground_state": {"method": "r²SCAN+rVV10", "program": "dft", "energy_above_hull_meV_per_atom": 164, "band_gap_eV": 2.19, "magnetic_order": "none"}, "notes_on_the_results": {"notes": ["Spin–orbit coupling doesn't change the gap in r²SCAN on this structure, and so is taken not to change HSE06's.", "The remaining notes are on the crystal's structure and ground state.", "Its volume ends 5% smaller and its cell's b ends 7% shorter than in the measured structure from which it began. The calculation leaves out thermal and zero-point expansion."]}, "run_times": {"this_property": ["HSE06 single point with band energies (80 atoms, 12 k-points, bands at 7 k-points): 56 s on 32 vCPUs (Intel Xeon).", "r²SCAN single point, 2 runs (80 atoms): 22 s (18 k-points) and 63 s (72 k-points) on 16 vCPUs (Intel Xeon).", "r²SCAN single point with band energies, 2 runs (80 atoms, 18 k-points): 14 s (bands at 45 k-points) and 58 s (bands at 70 k-points) on 16 vCPUs.", "r²SCAN+SOC single point with band energies (80 atoms, 18 k-points, with a search for the band edges over many further k-points): 35 s on 16 vCPUs (Intel Xeon).", "Together these used 81 vCPU-minutes.", "Of these, the runs added for a study of the band edges with spin–orbit coupling (methods run: r²SCAN, r²SCAN+SOC) used 51 vCPU-minutes.", "A calculation may also rest on runs that weren't added for it."]}}